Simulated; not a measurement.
{"formula": "FePt2Cu2", "space_group": "C2/m", "property": "plasma frequency and Fermi velocity", "method": {"name": "r²SCAN", "program": "The DFT code and BoltzTraP2 26.3.1", "known_error": "In our tests on 28 metals, its plasma frequencies missed the measured ones by 13% in the median and were mostly too high, most of all in the magnets Fe and FeSn, at 1.7 and 2.6 times the measured."}, "notes": ["BoltzTraP2 interpolated the bands from 2452 irreducible k-points. The sums over the Fermi surface are at 300 K, without spin–orbit coupling. The plasma frequency is Drude's, unscreened. All electrons are taken to have one mean free path λ, which isn't calculated. Correlations that make electrons heavier are left out.", "These are the figures of the magnetic order that is given, and can change much with that order.", "The remaining notes are on the crystal's structure and ground state.", "r²SCAN puts the magnetic metals Cr, Fe and Co too low in energy beside many of their compounds, so one that has been made can seem unstable, most of all where that element is among its competing phases.", "r²SCAN can give a metal moments that are too large, or that the real one lacks, and can choose the wrong order."], "values": {"plasma_frequency_eV": 5.43, "rms_fermi_velocity_1e5_m_per_s": 6.12, "resistivity_times_mean_free_path_1e-16_ohm_m2": 11.4, "lowest_plasma_frequency_eV": 5.27, "highest_plasma_frequency_eV": 5.55, "resistivity_times_mean_free_path_along_best_axis_1e-16_ohm_m2": 10.3, "resistivity_times_mean_free_path_along_worst_axis_1e-16_ohm_m2": 12.9, "spin_polarisation_of_current_percent": 48}, "structure": {"cell": {"a": 8.207, "b": 3.799, "c": 5.77, "beta": 132.18}, "sites": [["Fe", "2a", 0, 0, 0], ["Pt", "4i", 0.407, 0, 0.197], ["Cu", "4i", 0.1942, 0, 0.589]], "relaxed_in": "r²SCAN", "starting_structure": "a calculated one from the Alexandria database"}, "ground_state": {"method": "r²SCAN", "program": "dft", "energy_above_hull_meV_per_atom": 70, "magnetic_order": "ferromagnetic"}, "notes_on_the_results": {"notes": ["The plasma frequency is 5.55 eV at 6° from the normal to the ab plane, 5.46 along b and 5.27 at 6° from a, with a root mean square of 5.43.", "The resistivity times λ is 10.3 × 10⁻¹⁶ Ω m² at 6° from the normal to the ab plane, 11.4 along b and 12.9 at 6° from a, with a harmonic mean of 11.4.", "The mean plasma frequency is 4.67 eV for the majority spin and 2.77 eV for the minority spin, which add in squares. In these sums the two spins have 0.15 and 0.25 states per eV and atom, with root-mean-square velocities of 8.52 and 3.98 × 10⁵ m/s. With one relaxation time, the current's spin polarisation is 48%, in favour of the majority spin."]}, "run_times": {"this_property": ["r²SCAN single point with band energies, 9 runs (5 atoms, 1,296 k-points, spin-polarised): from 11 s to 35 s (both of those: bands at 613 k-points) on 16 vCPUs, summing to 3.8 min.", "BoltzTraP2, band interpolation and Boltzmann transport, 3 runs (5 atoms): from 15 s (7 bands, 323 irreducible k-points) to 45 s (8 bands, 2,452 irreducible k-points) on 4 vCPUs (Intel Xeon), summing to 79 s.", "Together these used 65 vCPU-minutes."]}}